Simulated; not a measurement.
{"formula": "Sr2Pd3AgSb4", "space_group": "P-4m2", "property": "Mössbauer parameters", "of": {"nucleus": "121Sb"}, "method": {"name": "r²SCAN", "program": "dft", "known_error": "In our tests its isomer shifts missed 16 measured ones by 0.5 mm/s on average, and its quadrupole couplings missed 83 measured ones of various elements, three of them Sb's, by 10% in the median."}, "notes": ["The parameters are for atoms at rest. Velocities are for the γ ray of 37.13 keV. The coupling is eQVzz, for the ground level's tabulated quadrupole moment Q of −543 mb (Stone, IAEA, INDC(NDS)-0833, 2021). A site's number counts its element's sites in the structure's order.", "The isomer shift is against InSb, from the density at the nucleus by a straight line that is fitted to the measured shifts of 16 sites. In our tests that line put InSb itself at +0.47 mm/s, and not at zero. How well it ranks similar crystals hasn't been tested.", "Spin–orbit coupling is left out, which can move the gradients at and beside Sb. In our tests it moved some heavy elements' by next to nothing, and Bi's in Bi₂Se₃ by over half."], "caution": "Some of these results are doubtful; see the notes after them.", "structure": {"cell": {"a": 4.679, "c": 10.965}, "sites": [["Sr", "2g", 0, 0.5, 0.245], ["Pd", "1a", 0, 0, 0], ["Pd", "2g", 0, 0.5, 0.6236], ["Ag", "1b", 0.5, 0.5, 0], ["Sb", "1c", 0.5, 0.5, 0.5], ["Sb", "1d", 0, 0, 0.5], ["Sb", "2g", 0, 0.5, 0.8645]], "relaxed_in": "r²SCAN", "starting_structure": "a calculated one from the Alexandria database"}, "values": {"sites": {"Sb1": {"isomer_shift_mm_per_s": -0.83, "quadrupole_coupling_mm_per_s": 8.64, "Vzz_1e21_V_per_m2": -19.7, "asymmetry": 0, "Vzz_axis": "along c"}, "Sb2": {"isomer_shift_mm_per_s": -0.87, "quadrupole_coupling_mm_per_s": 8.44, "Vzz_1e21_V_per_m2": -19.3, "asymmetry": 0, "Vzz_axis": "along c"}, "Sb3": {"isomer_shift_mm_per_s": 1.13, "quadrupole_coupling_mm_per_s": -0.7, "Vzz_1e21_V_per_m2": 1.6, "asymmetry": 0.71, "Vzz_axis": "along c (towards a neighbouring Pd)"}}, "mean_isomer_shift_mm_per_s": 0.14}, "ground_state": {"method": "r²SCAN", "program": "dft", "energy_above_hull_meV_per_atom": 13, "magnetic_order": "none"}, "notes_on_the_results": {"notes": ["At Sb3, a coarser mesh of k-points changes the quadrupole coupling by 0.07 mm/s.", "By Löwdin's projections, Sb1's valence shell holds 1.63 s and 3.37 p electrons, of which the p orbital along the axis of Vzz holds 1.28 electrons, and the two across it 1.05 each on average; Sb2's valence shell holds 1.63 s and 3.37 p electrons, of which the p orbital along the axis of Vzz holds 1.28 electrons, and the two across it 1.05 each on average; Sb3's valence shell holds 1.55 s and 3.75 p electrons, of which the p orbital along the axis of Vzz holds 1.21 electrons, and the two across it 1.27 each on average. These counts move charge from anions to cations, so they compare only between sites with like neighbours, and to about 0.03 electron. In our tests such counts followed large changes of a gradient, but not always those of about 10%. In a few test crystals an s electron was worth about −19 mm/s of shift, and a p electron +1."]}, "run_times": {"this_property": ["r²SCAN single point with electric field gradients (10 atoms, 1,620 k-points): 26 s on 16 vCPUs (AMD EPYC).", "r²SCAN single point with electric field gradients (10 atoms, 768 k-points): 48 s on 4 vCPUs (AMD EPYC).", "r²SCAN single point (10 atoms, 384 k-points): 44 s on 4 vCPUs (AMD EPYC).", "Together these used 13 vCPU-minutes."]}}